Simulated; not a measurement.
{"formula": "SmAsO4", "space_group": "I4_1/amd", "property": "electronic permittivity and Born charges", "method": {"name": "HSE06 perturbation theory, with the ions held, on the structure from r²SCAN", "program": "our DFT code", "known_error": "In our tests of HSE06 on 19 crystals without moments, the electronic permittivity was typically 2% from the measured one, and at worst 35% too low, but no tested crystal had 4f in the core."}, "notes": ["The indices and the reflectance, at normal incidence, hold well below the gap and above the vibrations, and the polarisability is by Clausius and Mossotti's relation. A single permittivity is a mean over directions, and the single index and the reflectance follow from the mean electronic permittivity. The principal indices are listed lowest first, and the birefringence is their spread.", "Tensors have x along a and y in the plane of a and b, and a Born tensor is that of the atom at its site's listed position, with a row for each direction of the field.", "The structure's stability wasn't tested in HSE06.", "The remaining notes are on the crystal's structure and ground state.", "Sm is calculated as trivalent, with its 4f electrons held in the core, so their moment and levels are left out. Its PAW file is pslibrary's, regenerated with an added f projector that was set by agreement with VASP.", "Sm's empty 4f level may really lie below the conduction band, and narrow the gap.", "The gap in r²SCAN is usually too narrow, unless a real 4f level lies inside it."], "values": {"electronic_permittivity": 3.21, "refractive_index": 1.79, "principal_refractive_indices": [1.756, 1.756, 1.864], "birefringence": 0.108, "reflectance_below_the_gap": 0.081, "electronic_polarisability_Å3_per_formula_unit": 8.4, "electronic_permittivity_tensor": [[3.08, 0, 0], [0, 3.08, 0], [0, 0, 3.47]], "born_charges_e": [{"site": "Sm", "mean": 4.09, "tensor": [[3.99, 0, 0], [0, 3.99, 0], [0, 0, 4.28]]}, {"site": "As", "mean": 3.63, "tensor": [[3.33, 0, 0], [0, 3.33, 0], [0, 0, 4.23]]}, {"site": "O", "mean": -1.93, "tensor": [[-1.07, 0, 0], [0, -2.59, -0.5], [0, -0.42, -2.13]]}]}, "structure": {"origin_choice": 2, "cell": {"a": 7.204, "c": 6.389}, "sites": [["Sm", "4a", 0, 0.75, 0.125], ["As", "4b", 0, 0.25, 0.375], ["O", "16h", 0, 0.0706, 0.2048]], "relaxed_in": "r²SCAN", "starting_structure": "a calculated one from the Materials Project"}, "ground_state": {"method": "r²SCAN", "program": "our DFT code", "energy_above_hull_meV_per_atom": 0, "magnetic_order_without_4f_moments": "none"}, "run_times": {"this_property": ["Our DFT code, HSE06 single point (12 atoms, 3×3×3 k-mesh): 18 s on 16 vCPUs (AMD EPYC).", "Our DFT code, HSE06 DFPT permittivity and Born charges with their ground state (12 atoms, 3×3×3 k-mesh): 1.8 min on 16 vCPUs (AMD EPYC).", "Together these used 34 vCPU-minutes."]}}